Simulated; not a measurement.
{"formula": "Ca2Cu[B(OH)4]2(OH)4", "space_group": "P-1", "property": "refractive index and optical absorption", "method": {"name": "r²SCAN by independent particles, moved to HSE06's gap, without excitons, local fields, phonons or spin–orbit coupling", "program": "dft", "known_error": "We have no test on magnets, and in our tests on 54 other crystals with direct gaps over 1.2 eV, it missed the refractive index measured below the gap by 3% on average."}, "notes": ["The onsets share the error of HSE06's gap. In our tests on nine magnetic oxides of copper, HSE06's gap was always wider than the measured one, by 1.4 eV on average.", "The remaining notes are on the crystal's structure and ground state.", "A real form can lie above another if it is made at high pressure or temperature. DFT can also misrank two forms, as r²SCAN puts rutile above anatase, and hcp Co above bcc.", "r²SCAN can choose the wrong magnetic order, or give one to a crystal that really has none."], "caution": "Some of these results are doubtful; see the notes after them.", "structure": {"cell": {"a": 5.666, "b": 5.692, "c": 8.032, "alpha": 83.28, "beta": 70.84, "gamma": 89.14}, "sites": [["Ca", "2i", 0.2235, 0.4957, 0.7619], ["Cu", "1a", 0, 0, 0], ["H", "2i", 0.0489, 0.0452, 0.6285], ["H", "2i", 0.2029, 0.2277, 0.1759], ["H", "2i", 0.1928, 0.636, 0.3794], ["H", "2i", 0.3021, 0.7091, 0.0417], ["H", "2i", 0.4391, 0.06, 0.8983], ["H", "2i", 0.4819, -0.0044, 0.3835], ["B", "2i", 0.2499, 0.2824, 0.4095], ["O", "2i", 0.1038, 0.2119, 0.5969], ["O", "2i", 0.0948, 0.2432, 0.2981], ["O", "2i", 0.1453, 0.6932, 0.0205], ["O", "2i", 0.3153, 0.1735, 0.9475], ["O", "2i", 0.3246, 0.5328, 0.3954], ["O", "2i", 0.4896, 0.1638, 0.3494]], "relaxed_in": "r²SCAN", "starting_structure": "a measured one from the Crystallography Open Database"}, "values": {"refractive_index_at_long_wavelengths": 1.57, "electronic_permittivity": 2.46, "refractive_index_at_589_nm": 1.58, "refractive_index_at_589_nm_by_polarisation": {"at 9° from c": 1.55, "at 22° from a": 1.59, "at 20° from b": 1.6}, "birefringence_at_long_wavelengths": 0.047, "birefringence_at_589_nm": 0.051, "abbe_number": 69, "onset_of_direct_absorption_at_1_per_μm_eV": 4.41, "onset_above_band_gap_eV": 0.01, "onset_of_direct_absorption_at_10_per_μm_eV": 6.21, "direct_absorption_at_589_nm_per_μm": 0, "efficiency_of_an_ideal_solar_cell_0.5_μm_thick_by_direct_absorption_percent": 0.0}, "measured": ["Measured: refractive index 1.608 (henmilite, at 589 nm, middle principal value)."], "ground_state": {"method": "r²SCAN", "program": "dft", "energy_above_hull_meV_per_atom": 7, "magnetic_order": "antiferromagnetic"}, "notes_on_the_results": {"notes": ["Every transition is moved up by 2.39 eV, which makes the least direct gap 4.41 eV, as in HSE06. That is also its band gap, to within 0.02 eV.", "The transition across r²SCAN's least direct gap is weak: its Kane energy 2|p|²/m is 0.03 eV, as a mean over polarisations. No transition at that point up to 3.0 eV higher has a mean Kane energy of 1 eV.", "Some polarisation reaches 1 per μm at 4.41 eV, but from 4.48 to 5.75 eV none does, and only at 8.16 eV do they all. The first polarisation lies at 34° from a and the last at 34° from b, 77° apart. In between, the strongest absorption falls back to 0.00 per μm, at 4.59 eV.", "Up to 11 eV, the mean ε₂, smoothed, has peaks of 0.89 at 6.3 eV and 0.88 at 7.5 eV.", "The shift exceeds the gap that it corrects, so the strength of the absorption near the edge is uncertain. Where that absorption is strong, the index is uncertain too, even at long wavelengths. In a magnet one shift for all transitions is crude, and those within an ion's own shell, which colour many such crystals, are missing.", "A weaker band lies below the main absorption, and the onset at 1 per μm may be either's.", "The remaining notes are on the crystal's structure and ground state.", "The crystal lies 7 meV per atom above another structure of this formula, a measured one (COD 1565024) in space group P-1 too but with its atoms arranged differently.", "Without a U, the gap in r²SCAN of a compound with moments on an open d shell can be several times too narrow."]}, "run_times": {"this_property": ["HSE06 single point with band energies (58 atoms, 18 k-points, bands at 9 k-points, spin-polarised): 2.2 min on 16 vCPUs (AMD EPYC).", "r²SCAN single point with independent-particle optics, 2 runs (58 atoms, 96 k-points, spin-polarised): 83 s (1 k-point for the optics, 93 empty bands) and 66 min (147 empty bands) on 16 vCPUs (AMD EPYC).", "Together these used 19 vCPU-hours."]}}